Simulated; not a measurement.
{"formula": "Rb2HAsO4·2H2O", "space_group": "P2_1/c", "property": "band gap", "method": {"name": "HSE06, without phonons or spin–orbit coupling, but for the values that name the coupling", "program": "dft"}, "notes": ["HSE06's band edges were sought on its k-mesh, at points where the ground state's bands lie at or near their edges, and where its own levels pointed to a narrower gap. So a place that symmetry doesn't fix is usually taken from those bands, and is only rough.", "Coordinates of k are in the reciprocal axes of the conventional cell."], "structure": {"cell": {"a": 7.668, "b": 13.742, "c": 7.974, "beta": 119.25}, "sites": [["Rb", "4e", 0.2411, 0.2356, 0.2519], ["Rb", "4e", 0.2461, 0.5801, 0.757], ["H", "4e", 0.1722, 0.0315, 0.8844], ["H", "4e", 0.1605, 0.0853, 0.4534], ["H", "4e", 0.2726, 0.734, 0.4981], ["H", "4e", 0.3494, 0.0832, 0.0624], ["H", "4e", 0.3374, 0.0335, 0.6272], ["As", "4e", 0.2418, 0.6408, 0.2412], ["O", "4e", 0.0679, 0.572, 0.2539], ["O", "4e", 0.1344, 0.7241, 0.0656], ["O", "4e", 0.2067, 0.0897, 0.967], ["O", "4e", 0.3018, 0.0943, 0.5517], ["O", "4e", 0.3701, 0.7045, 0.4585], ["O", "4e", 0.4219, 0.5786, 0.2264]], "relaxed_in": "r²SCAN", "starting_structure": "a measured one from the Crystallography Open Database"}, "values": {"band_gap_eV": 6.05, "gap_type": "indirect, but nearly direct", "valence_top_at": "near k = (0.52, 0, −0.37)", "conduction_bottom_at": "Γ", "least_direct_gap_eV": 6.07, "least_direct_gap_at": "Γ", "band_gap_with_spin_orbit_eV": 6.05}, "ground_state": {"method": "r²SCAN", "program": "dft", "energy_above_hull_meV_per_atom": 0, "band_gap_eV": 4.89, "magnetic_order": "none"}, "notes_on_the_results": {"notes": ["Spin–orbit coupling doesn't change the gap in r²SCAN on this structure, and so is taken not to change HSE06's."], "on_the_method": {"known_error": "In our tests on 19 crystals other than halides to which it gave over 6 eV, HSE06 missed the measured gap, mostly an edge of absorption, by 0.65 eV on average, and was usually too narrow."}}, "run_times": {"this_property": ["HSE06 single point with band energies (56 atoms, 10 k-points, bands at 7 k-points): 42 s on 32 vCPUs (AMD EPYC).", "r²SCAN+SOC single point with band energies (56 atoms, 18 k-points, with a search for the band edges over many further k-points): 43 s on 16 vCPUs (AMD EPYC).", "Together these used 34 vCPU-minutes.", "Of these, the runs added for a study of the band edges with spin–orbit coupling (methods run: r²SCAN+SOC) used 11 vCPU-minutes.", "A calculation may also rest on runs that weren't added for it."]}}